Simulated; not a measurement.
{"formula": "CaScSe2", "space_group": "P4/nmm", "property": "Bader charges", "method": {"name": "r²SCAN, with Bader's analysis of the density", "program": "our DFT code", "known_error": "In our tests on over 100 crystals, our DFT code's and VASP's mean charges of an element differed by 0.01 e in the median, and by about 0.3 e at most, in perchlorates, where our DFT code's match a calculation with all the electrons."}, "notes": ["Sites are numbered by element in the order of the structure's list, and are given only where an element's atoms differ by 0.05 e or more.", "A Bader charge is not an oxidation state: in a salt it's usually smaller, and in an alloy it also counts how the atoms share the space.", "Our own script averages the atoms' charges, and gives any maximum of the density on a bond between two like atoms of a non-metal or metalloid to those atoms.", "Electrons between the atoms, as in an electride, count as an atom's unless the density has a maximum there."], "values": {"mean_charges_e": {"Ca": 1.45, "Sc": 1.61, "Se": -1.53}, "charges_of_unlike_sites_e": {"Se1": -1.56, "Se2": -1.5}, "mean_basin_volumes_Å3": {"Ca": 13.1, "Sc": 12.4, "Se": 33.2}}, "structure": {"origin_choice": 2, "cell": {"a": 4.016, "c": 11.398}, "sites": [["Ca", "2c", 0.25, 0.25, 0.1285], ["Sc", "2c", 0.25, 0.25, 0.6165], ["Se", "2c", 0.25, 0.25, 0.3808], ["Se", "2c", 0.25, 0.25, 0.8652]], "relaxed_in": "r²SCAN", "starting_structure": "a calculated one from the Open Quantum Materials Database"}, "ground_state": {"method": "r²SCAN", "program": "our DFT code", "energy_above_hull_meV_per_atom": 66, "magnetic_order": "none"}, "run_times": {"this_property": ["Our DFT code, r²SCAN single point with Bader charges (8 atoms, 432 k-points): 24 s on 4 vCPUs (Intel Xeon)."]}}